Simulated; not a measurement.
{"formula": "ScCuGa", "space_group": "C2/m", "property": "relaxed structure and formation energy", "method": {"name": "r²SCAN", "program": "dft", "known_error": "On alloys and other crystals with few anions or none in our tests, it missed measured formation enthalpies by 0.05 eV per atom and volumes by 1.5% on average. Its competing phases and elements may have used any of our builds. Put on one zero, their energies agreed within 0.13 meV per atom in nine of ten, but about one magnetic run in fifty ended in another state."}, "notes": ["A learned potential took the relaxation's first steps, and DFT finished it. No distortion of lower symmetry was looked for, except any that an order of spins or orbitals brings, so the crystal may be unstable against one.", "The hull is built from a list of measured and predicted phases of these elements, in the same method. Most of those were relaxed by a learned potential and then loosely by DFT, which in a few left the potential's cell as it was.", "In our tests the cohesive energies of 22 transition metals missed by 0.4 eV per atom on average, and a compound carries its elements' errors in proportion.", "The states at the Fermi level are averaged over about 0.1 eV.", "The formation energy is relative to hcp Sc (ferromagnetic in r²SCAN, unlike the real metal; the moments lower that metal by about 40 meV per Sc atom), fcc Cu and α-Ga.", "The relaxed crystal is itself among the listed phases, one from the Materials Project."], "structure": {"cell": {"a": 9.7, "b": 4.144, "c": 6.513, "beta": 131.22}, "sites": [["Sc", "4i", 0.0367, 0, 0.2936], ["Cu", "4i", 0.336, 0, 0.2922], ["Ga", "4i", 0.3324, 0, 0.8821]], "relaxed_in": "r²SCAN", "before_relaxation": {"source": "a calculated one from the Materials Project", "space_group": "C2/m", "cell": {"a": 9.713, "b": 4.15, "c": 6.517, "beta": 131.24}, "sites": [["Sc", "4i", 0.0357, 0, 0.2923], ["Cu", "4i", 0.3357, 0, 0.2927], ["Ga", "4i", 0.332, 0, 0.8807]]}}, "values": {"formation_energy_eV_per_atom": -0.527, "energy_above_hull_meV_per_atom": 34, "cohesive_energy_eV_per_atom": 4.11, "band_gap_eV": 0.0, "states_at_fermi_level_per_eV_per_atom": 0.38, "unenhanced_sommerfeld_coefficient_mJ_per_K2_per_mol_of_atoms": 0.89, "density_g_per_cm3": 6.01, "volume_Å3_per_atom": 16.41, "magnetic_order": "none", "dimensions_of_bonding": 3, "is_polar": false, "nearest_neighbours_Å": {"Cu–Ga": 2.41, "Sc–Cu": 2.84}, "neighbours": {"Sc": "6 Cu at 2.84 to 3.07 Å, 6 Ga (3 at 2.90, 1 at 2.95 and 2 at 3.02 Å) and 2 Sc at 3.20 and 3.40 Å", "Cu": "3 Ga (2 at 2.41 and 1 at 2.65 Å), 1 Cu at 2.47 Å and 6 Sc at 2.84 to 3.07 Å", "Ga": "3 Cu (2 at 2.41 and 1 at 2.65 Å), 1 Ga at 2.52 Å and 6 Sc (3 at 2.90, 1 at 2.95 and 2 at 3.02 Å)"}, "lowest_mixture_of_other_formulas": [{"formula": "Sc3Cu2Ga3", "space_group": "Cmcm", "share_of_atoms": 0.533, "formation_energy_eV_per_atom": -0.574, "structure_is_from": "Alexandria"}, {"formula": "Sc2CuGa3", "space_group": "P3m1", "share_of_atoms": 0.267, "formation_energy_eV_per_atom": -0.629, "structure_is_by_analogy": true}, {"formula": "Sc2Cu7", "space_group": "C2/m", "share_of_atoms": 0.2, "formation_energy_eV_per_atom": -0.219, "structure_is_from": "our own calculations"}], "energy_above_that_mixture_meV_per_atom": -9}, "notes_on_the_results": {"notes": ["The crystal lies 34 meV per atom above another structure of this formula, one from Alexandria in space group Imm2. That structure has a formation energy of −0.561 eV per atom and 16.4 Å³ per atom, and is listed with 18 atoms in its primitive cell. On its own mesh of k-points, that structure's gap is zero in r²SCAN.", "No lower state came from starting with parallel or opposed spins."]}, "run_times": {"relaxation_and_ground_state": ["The learned potential PET-MAD, first guess at the structure, which DFT may not use (6 atoms): 34 s on 4 vCPUs (AMD EPYC).", "r²SCAN single point, 7 runs (6 atoms): from 11 s (96 k-points, spin-polarised) to 26 s (1,008 k-points) on 4 vCPUs (AMD EPYC), summing to 2.1 min.", "r²SCAN single point, 4 runs (12 atoms, 180 k-points, spin-polarised, light settings): 10 to 17 s each on 16 vCPUs (AMD EPYC), summing to 51 s.", "r²SCAN relaxation (6 atoms, 384 k-points, 6 steps): 10 s on 16 vCPUs (AMD EPYC).", "r²SCAN single point with band energies (6 atoms, 480 k-points, bands at 641 k-points): 9 s on 16 vCPUs (AMD EPYC).", "Together these used 29 vCPU-minutes."]}}